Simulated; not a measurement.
{"formula": "LaSc0.5Rh0.5O3", "space_group": "Pnma", "property": "random alloy", "of": {"alloy": "LaSc1-xRhxO3", "x": 0.5}, "method": {"name": "r²SCAN on a special quasirandom cell of 120 atoms, at 0 K and without the entropy of mixing; the gap is HSE06's without spin–orbit coupling, self-consistent on one k-point, plus what a dense mesh adds in the end members, and with degenerate band edges averaged", "program": "The DFT code, and icet 4.0 for the arrangement", "known_error": "In our tests on 13 compounds of Ru, Rh or Os without moments, to which it gave under 2.3 eV, HSE06's gap was always wider than the measured one, by 0.35 eV on average."}, "notes": ["The distances are means over each shared site's 6 nearest atoms."], "caution": "Some of these results are doubtful; see the notes after them.", "values": {"band_gap_eV": 2.89, "band_gap_with_spin_orbit_eV": 2.88, "gap_type": null, "bowing_at_this_x_eV": null, "end_members_gaps_in_this_structure_eV": {"LaScO3": 5.85, "LaRhO3": 2.13}, "mixing_energy_meV_per_atom": -3.9, "interaction_parameter_eV_per_shared_site": -0.077, "formation_energy_eV_per_atom": -3.115, "density_g_per_cm3": 6.73, "volume_Å3_per_atom": 12.87, "volume_above_vegards_law_percent": -0.4, "mean_nearest_neighbour_distances_Å": {"Sc–O": 2.08, "Rh–O": 2.06}}, "structure": {"cell": {"a": 5.733, "b": 7.994, "c": 5.617}, "sites": [["La", "4c", 0.0489, 0.25, 0.4891], [{"Sc": 0.5, "Rh": 0.5}, "4a", 0, 0, 0], ["O", "4c", 0.4744, 0.25, 0.592], ["O", "8d", 0.205, 0.5485, 0.7035]], "relaxed_in": "r²SCAN", "starting_structure": "one between the relaxed LaScO3 and LaRhO3, both begun in the structure of LaScO3, which is a measured one from the Crystallography Open Database"}, "ground_state": {"method": "r²SCAN", "program": "dft", "energy_above_hull_meV_per_atom": 5}, "notes_on_the_results": {"notes": ["The valence top has only 37% of its weight at Γ and the conduction bottom has only 42% of its weight at Γ, unlike an end member's, so the gap counts as neither direct nor indirect. It may be narrower in a larger cell.", "The bowing has no value, since a band edge is unlike the end members'. Taken as they stand, the gaps would give 4.42 eV.", "Among measured and predicted phases the hull is of La2ScRhO6 (P2_1/c), and lies 9 meV per atom below the end members in this structure, from which the mixing energy is taken.", "The structure is the supercell's average, in LaScO3's symmetry, and the atoms lie up to 0.11 Å from its sites. A learned potential took the relaxation's first steps, and DFT finished it.", "The formation energy is relative to double hcp La, fcc Rh, hcp Sc (ferromagnetic in r²SCAN, unlike the real metal; the moments lower that metal by about 40 meV per Sc atom) and O₂ molecules.", "The crystal lies 5 meV per atom above another structure of this formula, one built by analogy with a form of La₂MgRhO₆, in space group P2_1/c. That structure has a formation energy of −3.120 eV per atom and 12.8 Å³ per atom, and is listed with 20 atoms in its primitive cell. On its own mesh of k-points, that structure's gap is 2.1 eV in r²SCAN."]}, "run_times": {"this_property": ["r²SCAN single point, 2 runs (20 atoms): 14 s (36 k-points, spin-polarised) and 15 s (150 k-points) on 4 vCPUs (AMD EPYC).", "r²SCAN relaxation (20 atoms, 36 k-points, 5 steps): 15 s on 4 vCPUs (AMD EPYC).", "r²SCAN single point with band energies (20 atoms, 36 k-points, bands at 72 k-points): 9 s on 16 vCPUs (AMD EPYC).", "r²SCAN single point with band energies, 2 runs (20 atoms, 36 k-points): 11 s (bands at 15 k-points) and 14 s (bands at 19 k-points) on 4 vCPUs (AMD EPYC).", "The learned potential PET-MAD, first guess at the structure, which DFT may not use (20 atoms): 14 s on 4 vCPUs (AMD EPYC).", "r²SCAN single point, 5 runs (20 atoms): from 16 s (48 k-points) to 48 s (192 k-points) on 4 vCPUs, summing to 2.5 min.", "r²SCAN relaxation, 2 runs: 11 s (20 atoms, 72 k-points, 5 steps) and 8.2 min (120 atoms, 2×2×2 k-mesh, 6 steps) on 16 vCPUs (Intel Xeon).", "r²SCAN single point with band energies, 2 runs: 24 s (20 atoms, 96 k-points, bands at 116 k-points) and 1.7 min (120 atoms, 1 k-point, bands at 9 k-points) on 16 vCPUs (Intel Xeon).", "r²SCAN single point with band energies, 3 runs (20 atoms, bands at 5 k-points): from 11 s (6 k-points) to 25 s (96 k-points) on 4 vCPUs (Intel Xeon), summing to 48 s.", "The learned potential PET-MAD, relaxations of the shaken end members, with the choice of their supercell (120 atoms): 42 s on 4 vCPUs (Intel Xeon).", "HSE06 single point with band energies, 4 runs (20 atoms, bands at 5 k-points): from 39 s (24 k-points) to 61 s (6 k-points) on 16 vCPUs (Intel Xeon), summing to 3.3 min.", "icet and the learned potential PET-MAD, search for a special quasirandom structure, and its relaxation to start DFT from (120 atoms): 83 s on 4 vCPUs (AMD EPYC).", "r²SCAN+SOC single point with band energies, 2 runs (20 atoms, 6 k-points, bands at 5 k-points): 35 to 39 s each on 4 vCPUs (Intel Xeon).", "HSE06 single point with unfolded bands (120 atoms, 1 k-point, bands at 5 k-points): 87 min on 16 vCPUs (Intel Xeon).", "Together these used 28 vCPU-hours.", "Its runs, timed or not, include those on its pure end members."]}}